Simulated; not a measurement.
{"formula": "Eu2In", "space_group": "Pnma", "property": "Bader charges", "method": {"name": "r²SCAN, with Bader's analysis of the density", "program": "our DFT code", "known_error": "In our tests on over 100 crystals, our DFT code's and VASP's mean charges of an element differed by 0.01 e in the median, and by about 0.3 e at most, in perchlorates, where our DFT code's match a calculation with all the electrons."}, "notes": ["Sites are numbered by element in the order of the structure's list, and are given only where an element's atoms differ by 0.05 e or more.", "A Bader charge is not an oxidation state: in a salt it's usually smaller, and in an alloy it also counts how the atoms share the space.", "Our own script averages the atoms' charges, and gives any maximum of the density on a bond between two like atoms of a non-metal or metalloid to those atoms.", "Electrons between the atoms, as in an electride, count as an atom's unless the density has a maximum there.", "The remaining notes are on the crystal's structure and ground state.", "r²SCAN puts Eu's filled 4f levels too high, which narrows the gap of a compound of divalent Eu or closes it, and its volume can be 5% too small.", "r²SCAN can choose the wrong magnetic order in a metal."], "caution": "The crystal's structure or ground state is in some doubt; see the notes after the results.", "structure": {"cell": {"a": 7.241, "b": 5.487, "c": 10.211}, "sites": [["Eu", "4c", 0.0239, 0.25, 0.2067], ["Eu", "4c", 0.1886, 0.25, 0.577], ["In", "4c", 0.2263, 0.25, 0.9004]], "relaxed_in": "r²SCAN", "starting_structure": "a measured one from the Crystallography Open Database"}, "values": {"mean_charges_e": {"Eu": 0.98, "In": -1.96}, "charges_of_unlike_sites_e": {"Eu1": 0.94, "Eu2": 1.02}, "mean_basin_volumes_Å3": {"Eu": 26.4, "In": 48.7}}, "ground_state": {"method": "r²SCAN", "program": "our DFT code", "energy_above_hull_meV_per_atom": 0, "magnetic_order": "antiferromagnetic"}, "notes_on_the_results": {"notes": ["The remaining notes are on the crystal's structure and ground state.", "Its volume ends 5% smaller than in the measured structure from which it began, which is beyond the usual error."]}, "run_times": {"this_property": ["Our DFT code, r²SCAN single point with Bader charges (12 atoms, 240 k-points, spin-polarised): 3.3 min on 16 vCPUs (AMD EPYC)."]}}